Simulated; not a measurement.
{"formula": "OsAs2", "space_group": "Pnnm", "property": "relaxed structure and ground state", "method": {"name": "PBE0", "program": "dft", "in_general": "The crystal is relaxed with density functional theory in a plane-wave PAW code, using PBE0, a hybrid functional with a quarter of exact exchange, with spin. DFT starts from a learned potential's guess (PET-MAD or PET-OMat) where that lies near the starting structure, and from the starting structure too where the guess goes far. A few collinear magnetic orders are tried wherever a moment survives, and the relaxation keeps the starting symmetry unless such an order lowers it. All this is at 0 K, for perfectly ordered crystals, without zero-point energy, spin–orbit coupling, a Hubbard U or long-range dispersion forces. Here r²SCAN relaxes each crystal first and searches its magnetic orders. PBE0 then relaxes it again on a coarser k-mesh, and its energy is corrected to the usual mesh by the change that r²SCAN shows between the two. In HSE06, where we tested it, that leaves an error of about 2 meV per atom in an insulator, and up to 20 in a metal. Where both functionals give a crystal no moments and a gap of over 0.15 eV, and r²SCAN shows that the coarser mesh displaces its structure, that is corrected in the same way."}, "structure": {"cell": {"a": 5.404, "b": 6.191, "c": 3.008}, "sites": [["Os", "2a", 0, 0, 0], ["As", "4g", 0.17, 0.3667, 0]], "relaxed_in": "PBE0", "starting_structure": "a measured one from the Crystallography Open Database", "before_relaxation": {"space_group": "Pnnm", "cell": {"a": 5.412, "b": 6.19, "c": 3.013}, "sites": [["Os", "2a", 0, 0, 0], ["As", "4g", 0.1701, 0.3671, 0]]}}, "values": {"volume_Å3_per_atom": 16.78, "density_g_per_cm3": 11.22, "formation_energy_eV_per_atom": -0.389, "band_gap_eV": 1.94, "least_direct_gap_eV": 2.3, "magnetic_order": "none"}, "measured": ["Measured at an unlisted temperature: a = 5.412 Å, b = 6.190 Å and c = 3.013 Å (Acta Chemica Scandinavica A 31, 253, 1977; COD 9009917). The relaxed volume is 0.3% smaller. In the measured cell, the relaxed fractional coordinates put every atom within 0.01 Å of its measured place."], "notes_on_the_results": {"notes": ["Relaxed OsAs₂: space group Pnnm, 6 atoms in the primitive cell, 16.78 Å³ per atom, 11.22 g/cm³", "Neighbours: Os has 6 As (2 at 2.45 and 4 at 2.47 Å) and 2 Os at 3.01 Å [OsAs₆ octahedron, angles 75 to 105°]. As has 3 Os (1 at 2.45 and 2 at 2.47 Å) and 1 As at 2.47 Å.", "Formation energy: −0.389 eV per atom, from hcp Os (space group P6_3/mmc) and grey As (space group R-3m).", "Magnetism: no moments. No lower state with moments came from a search in r²SCAN, or from a start with high spins in PBE0.", "r²SCAN had relaxed the crystal to 17.06 Å³ per atom.", "Band gap (PBE0): 1.94 eV, indirect, from a point near k = (0, 0.39, 0.19) to a point near k = (0, 0, 0.21). The least direct gap is 2.30 eV, at a point near k = (0.01, 0.26, 0.22). On this structure r²SCAN's gap is 0.81 eV, and its least direct gap is 1.09 eV. Here k is in the reciprocal axes of the conventional cell."]}, "run_times": {"this_calculation": ["The learned potential PET-MAD, first guess at the structure, which DFT may not use (6 atoms): 12 s on 4 vCPUs (AMD EPYC).", "r²SCAN single point, 5 runs (6 atoms): from 3 s (72 k-points) to 7 s (384 k-points) on 4 vCPUs (AMD EPYC), summing to 28 s.", "r²SCAN relaxation (6 atoms, 168 k-points, 6 steps): 8 s on 4 vCPUs (AMD EPYC).", "PBE0 single point, 3 runs (6 atoms): from 12 s (225 k-points) to 19 s (72 k-points, spin-polarised) on 16 vCPUs, summing to 44 s.", "PBE0 single point (6 atoms, 72 k-points, spin-polarised): 43 s on 16 vCPUs (AMD EPYC).", "PBE0 relaxation (6 atoms, 72 k-points, 6 steps): 36 s on 16 vCPUs (Intel Xeon).", "r²SCAN single point with band energies, 3 runs (6 atoms, 224 k-points): from 5 s (bands at 32 k-points) to 8 s (bands at 228 k-points) on 4 vCPUs (AMD EPYC), summing to 19 s.", "PBE0 single point with band energies (6 atoms, 225 k-points, bands at 7 k-points): 31 s on 16 vCPUs (Intel Xeon).", "Together these used 46 vCPU-minutes."]}}